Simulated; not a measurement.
{"formula": "Li2Mo4O13", "space_group": "P-1", "property": "spin–orbit splittings at the band edges", "method": {"name": "r²SCAN with spin–orbit coupling", "program": "dft", "known_error": "In our tests on 11 semiconductors with no atom heavier than tellurium, r²SCAN's split-off energies were typically 5% under the measured ones (in Carrier and Wei, arXiv:cond-mat/0403409), while its gaps are usually too narrow, and its spin splittings have had only one test against measurement (Sakano et al., arXiv:1205.3005)."}, "notes": ["The bands, and so the gap, were made self-consistent with spin–orbit coupling, with no atom moved.", "The crystal has an inversion, which with time reversal keeps every level twofold, so no band's spins are split.", "Coordinates of k are in the reciprocal axes of the conventional cell.", "The remaining notes are on the crystal's structure and ground state.", "The gap in r²SCAN is typically 20 to 30% too narrow, by our tests."], "values": {"r²SCAN_gap_without_the_coupling_eV": 2.53, "r²SCAN_gap_with_the_coupling_eV": 2.53, "valence_top_at": "zone-boundary point k = (0, 0, 0.5)", "conduction_bottom_at": "near k = (−0.25, 0.08, 0.17)", "valence_spin_splitting_meV": 0, "valence_spin_splitting_coefficient_α_eV_Å": 0, "conduction_spin_splitting_meV": 0, "conduction_spin_splitting_coefficient_α_eV_Å": 0}, "structure": {"cell": {"a": 8.239, "b": 8.572, "c": 11.46, "alpha": 96, "beta": 109.55, "gamma": 95.28}, "sites": [["Li", "2i", 0.1964, 0.4854, 0.0001], ["Li", "2i", 0.282, 0.1201, 0.625], ["Li", "2i", 0.3227, 0.9192, 0.3694], ["Mo", "2i", 0.0092, 0.4185, 0.6366], ["Mo", "2i", 0.0357, 0.2082, 0.3599], ["Mo", "2i", 0.1475, 0.8412, 0.0306], ["Mo", "2i", 0.3548, 0.7707, 0.6344], ["Mo", "2i", 0.3833, 0.5623, 0.3619], ["Mo", "2i", 0.4548, 0.1777, 0.9646], ["O", "1a", 0, 0, 0], ["O", "2i", -0.001, 0.328, 0.0046], ["O", "2i", 0.0459, 0.8249, 0.7999], ["O", "2i", 0.0902, 0.4333, 0.7934], ["O", "2i", 0.108, 0.271, 0.5786], ["O", "2i", 0.1242, 0.6008, 0.6], ["O", "2i", 0.1696, 0.4109, 0.3834], ["O", "2i", 0.1629, 0.8914, 0.6116], ["O", "2i", 0.1827, 0.0773, 0.4059], ["O", "2i", 0.2271, 0.8738, 0.1905], ["O", "2i", 0.221, 0.7006, 0.409], ["O", "2i", 0.2981, 0.5181, 0.2049], ["O", "2i", 0.3181, 0.7109, -0.0009], ["O", "2i", 0.35, 0.9971, 0.0067], ["O", "2i", 0.3519, 0.3291, 0.002], ["O", "2i", 0.3762, 0.1437, 0.8044], ["O", "2i", 0.4312, 0.7789, 0.7916], ["O", "2i", 0.464, 0.5917, 0.5853], ["O", "2i", 0.4724, 0.2702, 0.6133], ["O", "2i", 0.4742, 0.9222, 0.5994]], "relaxed_in": "r²SCAN", "starting_structure": "a calculated one from the Materials Project"}, "ground_state": {"method": "r²SCAN", "program": "dft", "energy_above_hull_meV_per_atom": 9, "magnetic_order": "none"}, "notes_on_the_results": {"notes": ["Without the coupling, neither edge is a threefold level that lies clear of the other bands, so no split-off energy is given."]}, "run_times": {"this_property": ["r²SCAN+SOC single point with band energies (57 atoms, 12 k-points, with a search for the band edges over many further k-points): 52 s on 16 vCPUs (AMD EPYC)."]}}